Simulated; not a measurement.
{"formula": "Ta5Ge3C", "space_group": "P6_3/mcm", "property": "optical response and colour of a metal", "method": {"name": "r²SCAN", "program": "dft", "known_error": "In our tests on 21 metals, its reflectance near 633 nm missed the measured one by 4 percentage points in the median, but by 19 to 28 in copper, TiN and AuAl₂, and in an earlier test by 38 in VN."}, "notes": ["The spectrum is that of independent particles, without local fields or spin–orbit coupling. The free electrons' damping isn't calculated, but taken as 0.1 eV. The transitions between bands are smeared by 0.1 eV, and their lifetimes, which would smooth peaks and dips, are left out.", "A reflectance is a flat surface's at normal incidence, and the colour is that of its mirror reflection in daylight. They and ε are means over polarisations. The film is free-standing and has that mean ε, and the sunlight is AM1.5G. The sphere is far smaller than the wavelength, and a value for a range is a mean over photon energy.", "The lowest plasmon is taken as the first energy at which ε₁ rises through zero with an ε₂ under 2, or under 5 if that zero is sharp. The strongest peak of energy loss can lie far higher. Over 8 eV ε₁ often grazes zero, so the plasmon can be many eV wide, and another zero could have counted. Its energy hasn't been tested against measurement."], "values": {"unscreened_plasma_energy_of_free_electrons_eV": 2.8, "least_unscreened_plasma_energy_over_polarisations_eV": 2.37, "polarisation_of_plasmon_and_onset": "along c", "lowest_plasmon_eV": 21.09, "interband_onset_eV": null, "reflectance_percent": {"450 nm": 48, "550 nm": 54, "633 nm": 55, "650 nm": 57}, "permittivity_at_633_nm": {"ε1": 0.82, "ε2": 23}, "interband_ε2": {"0.5 eV": 77, "0.75 eV": 49, "1 eV": 42, "1.25 eV": 35, "1.5 eV": 30, "2 eV": 22, "3 eV": 18, "5 eV": 12}, "colour_CIELAB": {"L*": 78, "a*": -1, "b*": 5, "C*": 5}, "sunlight_absorbed_by_an_opaque_piece_percent": 42, "daylight_through_a_10_nm_film_percent": 21, "width_of_hyperbolic_range_eV": 0.0, "absorption_of_a_small_sphere_in_water_um2_per_um3": {"400 to 700 nm": 12, "700 to 1350 nm": 4.2}, "mean_interband_ε2_from_800_to_2500_nm": 44}, "structure": {"cell": {"a": 7.554, "c": 5.498}, "sites": [["Ta", "4d", "1/3", "2/3", 0], ["Ta", "6g", 0.2302, 0, 0.25], ["Ge", "6g", 0.5944, 0, 0.25], ["C", "2b", 0, 0, 0]], "relaxed_in": "r²SCAN", "starting_structure": "a calculated one from the Open Quantum Materials Database"}, "ground_state": {"method": "r²SCAN", "program": "dft", "energy_above_hull_meV_per_atom": 4, "magnetic_order": "none"}, "notes_on_the_results": {"notes": ["The free electrons' plasma energy is 2.80 eV (2.4 across c and 3.5 along c). The plasmon is given for light polarised along c, where the crystal conducts best. That polarisation's ε₁ first rises through zero at 1.43 eV, but with an ε₂ of 24 that is too damped to count as a plasmon. The lowest zero that is sharp, or has little loss, is the plasmon at 21.09 eV.", "For light polarised along c, the ε₂ of the transitions between bands is already over 1 at 0.3 eV, the lowest energy that is looked at, so no onset is given. A clear window, in which it stays under 1 just above the plasmon, is looked for only where the plasmon lies under 5 eV.", "At 633 nm, by axis, ε is −1.3 + 24i across c and 5.1 + 21i along c. Depending on the polarisation, it reflects 58% across c and 51% along c, a contrast of 7 points.", "The absorption of a small sphere of it in water has no strong, clear peak between 0.5 and 5 eV, but rises to 37 μm² per μm³ by 5 eV. The sphere's plasmon needs ε₁ near −3.5 and a small ε₂.", "From 0.3 eV, the lowest energy that is looked at, to 1.43 eV, ε₁ is negative for one polarisation and positive for another, and that is the widest of several such stretches. But to count as hyperbolic it has to be larger in size than ε₂ in both, and no such range is 0.05 eV wide. Within that stretch it comes nearest at 0.88 eV, where ε is 15 + 44i across c and −13 + 40i along c."]}, "run_times": {"this_property": ["r²SCAN single point with independent-particle optics (18 atoms, 288 k-points, 246 bands, k·p interpolation between the k-points): 3.5 min on 4 vCPUs (AMD EPYC)."]}}